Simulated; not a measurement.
{"formula": "C10H10O4", "space_group": "P-1", "property": "Bader charges", "method": {"name": "r²SCAN+rVV10, with Bader's analysis of an all-electron density by linearised augmented plane waves (LAPW), on the structure that was relaxed by PAW", "program": "dft", "known_error": "We give no figure for the error by LAPW, which is used since the crystal has a C–C bond under 1.3 Å. How the electrons of a short C–C bond, triple or double, are divided between its two carbons is sensitive to the method and the basis, so those carbons' own charges are less sure than an element's mean."}, "notes": ["Sites are numbered by element in the order of the structure's list, and are given only where an element's atoms differ by 0.05 e or more.", "A Bader charge is not an oxidation state: in a salt it's usually smaller, and in an alloy it also counts how the atoms share the space.", "Our own script averages the atoms' charges, and gives any maximum of the density on a bond between two like atoms of a non-metal or metalloid to those atoms.", "The remaining notes are on the crystal's structure and ground state.", "In a crystal of molecules, the gap in r²SCAN+rVV10 was typically 35 to 45% narrower than by G₀W₀ in our tests."], "values": {"mean_charges_e": {"C": 0.29, "H": 0.21, "O": -1.24}, "charges_of_unlike_sites_e": {"C1": 0.13, "C2": 1.68, "C3": 0.06, "C4": 0.05, "C5": -0.45, "C6": 0.11, "C7": -0.44, "C8": 0.04, "C9": 0.04, "C10": 1.66, "H1": 0.05, "H2": 0.07, "H3": 0.66, "H4": 0.05, "H5": 0.07, "H6": 0.07, "H7": 0.19, "H8": 0.21, "H9": 0.06, "H10": 0.66}, "mean_basin_volumes_Å3": {"C": 10.3, "H": 4.8, "O": 16.9}}, "structure": {"cell": {"a": 6.771, "b": 8.151, "c": 8.335, "alpha": 77.99, "beta": 88.75, "gamma": 88.37}, "sites": [["C", "2i", 0.0394, 0.2471, 0.4651], ["C", "2i", 0.0814, 0.8259, 0.8964], ["C", "2i", 0.1201, 0.6728, 0.824], ["C", "2i", 0.1507, 0.7085, 0.6375], ["C", "2i", 0.1917, 0.3686, 0.4114], ["C", "2i", 0.2903, 0.565, 0.9122], ["C", "2i", 0.2975, 0.396, 0.8816], ["C", "2i", 0.3136, 0.4732, 0.3631], ["C", "2i", 0.3074, 0.2558, 0.8563], ["C", "2i", 0.304, 0.8392, 0.5793], ["H", "2i", -0.0166, 0.602, 0.8493], ["H", "2i", 0.0011, 0.2437, 0.5939], ["H", "2i", 0.083, 0.9757, 0.1239], ["H", "2i", 0.0953, 0.1226, 0.4553], ["H", "2i", 0.2103, 0.5924, 0.6061], ["H", "2i", 0.2754, 0.5605, 0.0439], ["H", "2i", 0.3175, 0.1304, 0.8369], ["H", "2i", 0.4194, 0.5685, 0.3225], ["H", "2i", 0.4302, 0.627, 0.8742], ["H", "2i", 0.4501, 0.9472, 0.3893], ["O", "2i", 0.0435, 0.0653, 0.1878], ["O", "2i", 0.1534, 0.8405, 0.0265], ["O", "2i", 0.3466, 0.8593, 0.4225], ["O", "2i", 0.3801, 0.9191, 0.671]], "relaxed_in": "r²SCAN+rVV10", "starting_structure": "a measured one from the Crystallography Open Database"}, "ground_state": {"method": "r²SCAN+rVV10", "program": "dft", "energy_above_hull_meV_per_atom": 326, "magnetic_order": "none"}, "notes_on_the_results": {"notes": ["The DFT code warned that the density is so flat near the carbons of a short C–C bond that a maximum could easily appear or vanish there, and that even a small error or strain could then change such an atom's charge by over 1 e.", "The basins leave out 3% of the cell, where the density is under 0.001 electrons per bohr³.", "The remaining notes are on the crystal's structure and ground state.", "Its volume ends 5% smaller than in the measured structure from which it began. The calculation leaves out thermal and zero-point expansion."]}, "run_times": {"this_property": ["r²SCAN+rVV10 all-electron LAPW single point with Bader charges (48 atoms, 90 k-points): 3.6 min on 16 vCPUs (Intel Xeon)."]}}